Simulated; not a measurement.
{"formula": "VAs2O7", "space_group": "P2_1", "property": "band gap and magnetic moments under pressure", "method": {"name": "r²SCAN+U (U = 1 eV on V), from cells of slightly less and more volume with the shape and atoms relaxed, at 0 K", "program": "dft", "known_error": "In our tests of r²SCAN on nine mostly stiff crystals without moments, the gap's dE/d ln V was on average 1.0 eV from the measured one and its dE/dP 7 meV per GPa, though a soft crystal's error per GPa can be many times that, and those tests say nothing of a magnet's slopes."}, "notes": ["The remaining notes are on the crystal's structure and ground state.", "r²SCAN+U can choose the wrong magnetic order, or give one to a crystal that really has none.", "A U can give moments to a compound with one d electron that really has none, as it does the metal SrVO₃, and VO₂, whose ions really pair."], "caution": "Some of these results are doubtful; see the notes after them.", "values": {"gap_slope_with_pressure_meV_per_GPa": 11.8, "gap_slope_with_log_volume_eV": -0.53, "least_direct_gap_slope_with_log_volume_eV": -0.57, "log_moment_slope_with_log_volume": 0.16, "hydrostatic_bulk_modulus_GPa": 44.7}, "structure": {"cell": {"a": 4.957, "b": 7.979, "c": 7.265, "beta": 106.88}, "sites": [["V", "2a", 0.2124, 0, 0.2274], ["As", "2a", 0.2184, 0.2722, 0.5931], ["As", "2a", 0.4031, 0.6749, 0.009], ["O", "2a", 0.1099, 0.1698, 0.386], ["O", "2a", 0.0715, 0.8218, 0.3415], ["O", "2a", 0.156, 0.5277, 0.9537], ["O", "2a", 0.2818, 0.8677, 0.0233], ["O", "2a", 0.397, 0.1206, 0.7576], ["O", "2a", 0.3817, 0.1791, 0.1317], ["O", "2a", 0.4179, 0.4414, 0.594]], "relaxed_in": "r²SCAN+U (U = 1 eV on V)", "starting_structure": "a calculated one from the Open Quantum Materials Database"}, "ground_state": {"method": "r²SCAN+U", "program": "dft", "energy_above_hull_meV_per_atom": 7, "band_gap_eV": 1.44, "magnetic_order": "antiferromagnetic"}, "notes_on_the_results": {"notes": ["With 2% less and more volume (steps of 0.02 in ln V), and the shape and atoms relaxed, in the same magnetic order, the pressure changes by +0.92 and −0.87 GPa, which is a bulk modulus of 44.7 GPa. Each 1% of volume changes a by 0.22%, b by 0.45% and c by 0.11%, and the angles too.", "The r²SCAN+U gap changes by +9 meV when squeezed and by −12 meV when stretched, so dE/d ln V is −0.53 eV and dE/dP is 11.8 meV per GPa.", "The least direct gap changes by +11 meV when squeezed and by −12 meV when stretched, so its dE/d ln V is −0.57 eV and its dE/dP is 12.8 meV per GPa.", "The integral of the spin density's size, which is 0.12 μB per atom, changes by −0.30% when squeezed and by +0.35% when stretched, so d ln m/d ln V is 0.16.", "A slope of under 1 eV in the volume is within the method's error, so even its sign is unsure."]}, "run_times": {"this_property": ["r²SCAN+U relaxation in a fixed cell, 7 runs (40 atoms, 72 k-points, spin-polarised): from 2.1 min (4 steps) to 4.4 min (7 steps) on 16 vCPUs (AMD EPYC), summing to 23 min.", "r²SCAN+U single point with band energies, 3 runs (40 atoms, 72 k-points, spin-polarised): from 86 s (bands at 29 k-points) to 2.3 min (bands at 48 k-points) on 16 vCPUs (AMD EPYC), summing to 5.9 min.", "Together these used 7.8 vCPU-hours."]}}